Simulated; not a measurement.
{"fragment": "cyclo[C(CH2CH3)CH2CH2CH2CH2]", "formula": "C7H13", "face": "CoSi₂(111)", "about": "Part of a network of reactions for the thermal atomic layer deposition of CoSi2 on itself. The slab was cut from the crystal at rev-vdW-DF2's lattice (a = 5.349 Å), and is 10.7 Å thick, with its lowest 50% of atoms held and Si outermost. In rev-vdW-DF2 it had the lowest surface energy of 18 endings of 9 low-index faces that aren't polar, each in its smallest cell, at chemical potentials midway between those of the film's equilibria with its two neighbouring solids. In rev-vdW-DF2's tests of this slab with Cl, CO and an adatom, a finer k-mesh than the energies' moved an energy of adsorption by up to 0.02 eV (1.6%), a wider cell (where the site was the same) by 0.01 eV (1.2%), and more held layers by 0.09 eV (7.5%), where the percentages are of those energies' mean size.", "method": "Plane-wave PAW DFT. rev-vdW-DF2 made the structures and vibrations, from starts that learned potentials proposed, and r²SCAN+rVV10, optB88-vdW and RPBE are single points on those structures. optB88-vdW is close kin to rev-vdW-DF2, so their agreement shows little, and RPBE has no dispersion, so it binds large fragments too weakly. A star marks what is adsorbed. Each fragment is alone in its cell on a clean face, where a film that grows is crowded and rough. Energies are electronic, with no zero-point energy unless they say so. The slab is Co36Si72, with its lowest 54 atoms held, in a cell of 1.12 nm² by 27.5 Å, with a dipole correction. Its k-mesh is 2×2 shifted for structures and 3×3 shifted for energies, which are extrapolated from a Gaussian smearing of 0.2 eV. Each energy had a search for lower electronic states. rev-vdW-DF2's also tested for a magnet, and the other methods have spin only where it found one. Free molecules and solids were relaxed in rev-vdW-DF2 too, in cells and meshes of their own, and each method has one cutoff for them and the slab. Atoms count as bonded within 1.22 times the sum of their covalent radii plus 0.1 Å, and hollows of different stacking aren't told apart. Wavenumbers are with the slab held still, so by the reduced mass the stretch of a bond to one of its atoms is too low, by up to about half where that atom is much the lighter.", "search": "The learned potential PET-MAD relaxed 112 starts, which were made by docking it at random sites. It then tried 96 changes to the lowest. Another learned potential relaxed 144 more starts. DFT relaxed 3 of the proposed structures.", "known_errors": ["Against 9 binding energies of H, O and small molecules on Ru, Rh and Ir, derived from measurements, the mean absolute error was 0.33 eV (29% of the mean size) in rev-vdW-DF2, 0.49 (43%) in r²SCAN+rVV10, 0.33 (29%) in optB88-vdW and 0.29 (25%) in RPBE. In rev-vdW-DF2, all of them were too strong. RPBE's error is mostly that of NH₃ and two alkanes, which it binds too weakly or not at all. In rev-vdW-DF2, 7 differences between them of over 0.2 eV (0.61 on average) were 25% off, and 100% had the right sign. So rev-vdW-DF2 missed our pass mark (0.2 eV and 25%, with differences under 50% off and 85% right in sign). Trends between faces are barely tested. No measured case had a halogen, a precursor or a large ligand, or was on Mo or a compound.", "A random 75 early fragments were searched again, about three times as hard and from another seed. In rev-vdW-DF2 that found a state over 0.1 eV lower (3% of a mean formation energy) in 6 of them, by at most 0.8 eV. The larger ones among them had had about 50 to 65 starts on PET-MAD, where later ones have 112."], "formation_energy_eV": {"reaction": "7 CH4(g) → cyclo[C(CH2CH3)CH2CH2CH2CH2]* + 7.5 H2(g)", "rev-vdW-DF2": 4.49, "r²SCAN+rVV10": 5.07, "optB88-vdW": 4.43, "RPBE": 6.71, "range": "2.28 eV, 44% of their mean size (0.64 eV without RPBE)", "signs": "agree"}, "in_rev-vdW-DF2": {"bonded": "C to 1 Si", "bonds_to_the_slab_Å": {"C8–Si(s)": [1.98]}, "own_bonds_Å": {"C1–C5": 1.53, "C5–C8": 1.54, "C8–C9": 1.56, "C9–C12": 1.54, "C12–C15": 1.53, "C8–C18": 1.56, "C15–C18": 1.53}, "bader_charge_e": -0.54, "bader_charges_e": {"C1": 0.03, "C5": 0.04, "C8": -0.54, "C9": 0.02, "C12": 0.04, "C15": 0.04, "C18": 0.02}, "work_function_eV": {"clean": 5.15, "with_it": 4.69}, "largest_move_of_a_slab_atom_Å": 0.16, "poses_and_their_eV_above_it_on_the_structures_mesh": [["C to 1 Si", 0.0], ["C to 1 Si", 0.09], ["C to 1 Si", 0.12]], "structure_Å": "C1 0.00 0.00 4.11; H2 -0.24 1.05 4.35; H3 1.04 -0.18 4.42; H4 -0.65 -0.64 4.73; C5 -0.20 -0.25 2.61; H6 0.45 0.45 2.06; H7 -1.24 0.02 2.35; C8 0.05 -1.69 2.14; C9 1.41 -2.26 2.64; H10 2.10 -1.46 2.94; H11 1.92 -2.84 1.85; C12 1.06 -3.23 3.78; H13 0.89 -2.68 4.72; H14 1.85 -3.97 3.96; C15 -0.26 -3.86 3.30; H16 -0.04 -4.61 2.51; H17 -0.82 -4.36 4.09; C18 -1.02 -2.67 2.69; H19 -1.61 -2.16 3.47; H20 -1.76 -2.99 1.93; Si(s) 0.04 -1.70 0.16"}, "run_times": ["a search for a fragment's poses with the learned potential PET-MAD (128 atoms): 1,083 s on 16 vCPUs (AMD EPYC).", "relaxations with a learned potential, and not DFT (128 atoms): 26 s on one shared H100.", "rev-vdW-DF2 relaxation of a slab, 4 runs (108 to 128 atoms): 32 to 228 s each on 16 vCPUs (AMD EPYC).", "rev-vdW-DF2 single point on a slab, with a search for lower electronic states, 3 runs (108 to 128 atoms): 19 to 260 s each on 16 vCPUs (AMD EPYC).", "r²SCAN+rVV10 single point on a slab, with a search for lower electronic states, 2 runs (108 to 128 atoms): 115 to 244 s each on 16 vCPUs (AMD EPYC, Intel Xeon).", "optB88-vdW single point on a slab, with a search for lower electronic states, 2 runs (108 to 128 atoms): 45 to 99 s each on 16 vCPUs (AMD EPYC, Intel Xeon).", "RPBE single point on a slab, with a search for lower electronic states, 2 runs (108 to 128 atoms): 34 to 109 s each on 16 vCPUs (AMD EPYC, Intel Xeon).", "rev-vdW-DF2 force constants of an adsorbate by finite differences in the DFT code, 4 runs (128 atoms): 402 to 1,312 s each on 16 vCPUs (AMD EPYC, Intel Xeon)."]}